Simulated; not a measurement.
{"formula": "HgInBF4", "space_group": "C2/m", "property": "effective masses", "method": {"name": "r²SCAN+rVV10 without spin–orbit coupling or phonons, as the bare bands' conductivity masses, averaged over each edge's carriers at 300 K", "program": "The DFT code and BoltzTraP2 26.3.1", "known_error": "In our tests against HSE06 with spin–orbit coupling, r²SCAN's mean masses were 8% off for the electrons of 12 semiconductors and 13% off for the holes of nine, which were mostly too light."}, "notes": ["A carrier's mass is the harmonic mean over directions.", "The distance to the next band is the least at one k-point, among the states within 0.1 eV of the edge.", "Spin–orbit coupling on its heavy atoms can change the masses markedly.", "Coordinates of k are in the reciprocal axes of the conventional cell."], "caution": "Some of these results are doubtful; see the notes after them.", "structure": {"cell": {"a": 12.844, "b": 5.621, "c": 7.108, "beta": 115.8}, "sites": [["Hg", "4i", 0.0744, 0, 0.2334], ["In", "4i", 0.2934, 0, 0.7081], ["B", "4i", 0.3625, 0, 0.2097], ["F", "4i", 0.2525, 0, 0.037], ["F", "4i", 0.4454, 0, 0.1311], ["F", "8j", 0.1254, 0.2966, 0.6692]], "relaxed_in": "r²SCAN+rVV10", "starting_structure": "a calculated one from the Alexandria database"}, "values": {"electron_mass_mₑ": 0.62, "electron_masses_by_direction_mₑ": {"along b": 0.42, "at 25° from [101]": 0.46, "at 10° from [10−1]": 3.5}, "electron_density_of_states_mass_mₑ": 1.5, "effective_density_of_conduction_states_at_300_K_per_cm3": 4.6e+19, "conduction_bottom_at": "near k = (1, 0.3, −0.5)", "distance_to_the_next_conduction_band_eV": 0.17, "hole_mass_mₑ": 0.37, "hole_masses_by_direction_mₑ": {"at 28° from the normal to the ab plane": 0.19, "along b": 0.35, "at 6° from [10−1]": 27}, "hole_density_of_states_mass_mₑ": 1.2, "effective_density_of_valence_states_at_300_K_per_cm3": 3.3e+19, "valence_top_at": "zone-boundary point k = (0, 0, 0.5)", "distance_to_the_next_valence_band_eV": 1.66}, "ground_state": {"method": "r²SCAN+rVV10", "program": "dft", "energy_above_hull_meV_per_atom": 43, "magnetic_order": "none"}, "notes_on_the_results": {"notes": ["HSE06 puts the valence top at zone-boundary point k = (1, 0, 0), so the holes' masses may differ from these.", "The remaining notes are on the crystal's structure and ground state.", "The crystal's strongest bonds, judged by their lengths, formed layers before its relaxation, and now form a three-dimensional network.", "At its size, the gap in r²SCAN+rVV10 is typically 20 to 40% too narrow, by our tests, and can be under half the real one."]}, "run_times": {"this_property": ["r²SCAN+rVV10 single point with band energies, 5 runs (14 atoms, 48 k-points): from 12 s (bands at 72 k-points) to 19 s (bands at 320 k-points) on 16 vCPUs (Intel Xeon), summing to 79 s.", "r²SCAN+rVV10 single point with band energies (14 atoms, 48 k-points, bands at 1 k-point): 15 s on 4 vCPUs (Intel Xeon).", "BoltzTraP2, band interpolation and Boltzmann transport (14 atoms, 3 bands, 587 irreducible k-points): 7 s on 4 vCPUs (AMD EPYC).", "Together these used 23 vCPU-minutes."]}}